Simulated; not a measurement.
{"formula": "Dy4Si3S12", "space_group": "P2_1/c", "property": "relaxed structure and formation energy", "method": {"name": "r²SCAN", "program": "our DFT code", "known_error": "On compounds of trivalent lanthanides with 4f in the core in our tests, it missed measured volumes by 1.5% and five formation enthalpies by 0.1 eV per atom on average. Its competing phases and elements may have used any of our builds. Put on one zero, their energies agreed within 0.13 meV per atom in nine of ten, but about one magnetic run in fifty ended in another state."}, "notes": ["A learned potential took the relaxation's first steps, and DFT finished it. No distortion of lower symmetry was looked for, except any that an order of spins or orbitals brings, so the crystal may be unstable against one.", "The hull is built from a list of measured and predicted phases of these elements, in the same method. Most of those were relaxed by a learned potential and then loosely by DFT, which in a few left the potential's cell as it was.", "A label such as Dy1 counts that element's sites, in the structure's order.", "Dy is calculated as trivalent, with its 4f electrons held in the core, so their moment and levels are left out. Its PAW file is pslibrary's, regenerated with an added f projector that was set by agreement with VASP.", "Holding 4f in the core leaves false steps in formation energy from one lanthanide to the next. The energy above the hull mostly cancels these steps. A frozen 4f shell overstates the lanthanides' contraction. In our r²SCAN tests against measured cells, insulators' volumes were typically 2% too large with Pr or Nd and 1 to 2% too small with Dy to Tm, against 0.5% too large with Y, La or Lu.", "The gap in r²SCAN is usually too narrow, but the 4f levels that are left out, above all Pr's and Tb's, can really lie inside a wide gap, and make the real one narrower still."], "structure": {"cell": {"a": 9.871, "b": 11.021, "c": 17.142, "beta": 110.85}, "sites": [["Dy", "4e", 0.0163, 0.0175, 0.1254], ["Dy", "4e", 0.1047, 0.6255, 0.1335], ["Dy", "4e", 0.3153, 0.6504, 0.9411], ["Dy", "4e", 0.4701, 0.2372, 0.2898], ["Si", "4e", 0.0252, 0.2155, 0.7331], ["Si", "4e", 0.2576, 0.6192, 0.56], ["Si", "4e", 0.3988, 0.0514, 0.6183], ["S", "4e", 0.0657, 0.543, 0.8138], ["S", "4e", 0.097, 0.742, 0.4869], ["S", "4e", 0.106, 0.2117, 0.8641], ["S", "4e", 0.1575, 0.6644, 0.3136], ["S", "4e", 0.1832, 0.0557, 0.0265], ["S", "4e", 0.1887, 0.22, 0.1918], ["S", "4e", 0.1919, 0.0242, 0.5256], ["S", "4e", 0.2647, 0.6526, 0.684], ["S", "4e", 0.3816, 0.5241, 0.2293], ["S", "4e", 0.4463, 0.064, 0.4064], ["S", "4e", 0.4592, 0.6572, 0.553], ["S", "4e", 0.4789, 0.2282, 0.6279]], "relaxed_in": "r²SCAN", "before_relaxation": {"source": "a measured one from the Crystallography Open Database", "space_group": "P2_1/c", "cell": {"a": 9.813, "b": 10.939, "c": 17.102, "beta": 111.15}, "sites": [["Dy", "4e", 0.0146, 0.0161, 0.125], ["Dy", "4e", 0.1, 0.6232, 0.1311], ["Dy", "4e", 0.3167, 0.6521, 0.9403], ["Dy", "4e", 0.4676, 0.2389, 0.289], ["Si", "4e", 0.0244, 0.2165, 0.7333], ["Si", "4e", 0.261, 0.6165, 0.5605], ["Si", "4e", 0.3956, 0.0547, 0.6174], ["S", "4e", 0.0685, 0.5433, 0.8125], ["S", "4e", 0.099, 0.7405, 0.4867], ["S", "4e", 0.1113, 0.2135, 0.8645], ["S", "4e", 0.1597, 0.6627, 0.3127], ["S", "4e", 0.185, 0.0589, 0.0273], ["S", "4e", 0.1859, 0.2204, 0.1894], ["S", "4e", 0.1881, 0.0267, 0.5231], ["S", "4e", 0.2647, 0.6531, 0.6841], ["S", "4e", 0.379, 0.5193, 0.2287], ["S", "4e", 0.4479, 0.0633, 0.4058], ["S", "4e", 0.464, 0.6536, 0.5539], ["S", "4e", 0.4758, 0.2325, 0.6265]]}}, "values": {"formation_energy_eV_per_atom": -1.637, "energy_above_hull_meV_per_atom": 0, "band_gap_eV": 2.69, "gap_is_direct": false, "least_direct_gap_eV": 2.78, "density_g_per_cm3": 4.26, "volume_Å3_per_atom": 22.93, "magnetic_order_without_4f_moments": "none", "dimensions_of_bonding": 3, "is_polar": false, "nearest_neighbours_Å": {"Si–S": 2.07, "Dy–S": 2.69}, "neighbours": {"Dy1 and Dy3": "8 S at 2.77 to 3.16 Å", "Dy2": "8 S (7 at 2.76 to 2.97 and 1 at 3.40 Å)", "Dy4": "7 S (6 at 2.69 to 2.85 and 1 at 3.35 Å)", "Si1, Si2 and Si3": "4 S at 2.07 to 2.15 Å [SiS₄ tetrahedron, angles 103 to 116°]", "S1, S2, S4, S8 and S10": "1 Si at 2.12 to 2.15 Å and 3 Dy at 2.77 to 3.16 Å", "S3, S5, S6, S11 and S12": "1 Si at 2.07 to 2.10 Å and 2 Dy at 2.69 to 2.87 Å", "S7 and S9": "1 Si at 2.12 to 2.14 Å and 3 Dy (2 at 2.83 to 2.92 and 1 at 3.35 to 3.40 Å)"}, "shortest_distances_of_other_pairs_Å": {"Dy–Si": 3.33}, "lowest_mixture_of_other_formulas": [{"formula": "Dy2S3", "space_group": "Ia-3", "share_of_atoms": 0.526, "formation_energy_eV_per_atom": -2.412, "structure_is_by_analogy": true}, {"formula": "SiS2", "space_group": "P2_1/c", "share_of_atoms": 0.474, "formation_energy_eV_per_atom": -0.761, "structure_is_by_analogy": true}], "energy_above_that_mixture_meV_per_atom": -7}, "measured": ["Measured at an unlisted temperature: a = 9.813 Å, b = 10.939 Å, c = 17.102 Å and β = 111.15° (Hatscher and Urland, Acta Crystallographica E, 2002; COD 2201516). The relaxed volume is 1.8% larger. In the measured cell, the relaxed fractional coordinates put every atom within 0.06 Å of its measured place.", "Measured: density 4.341 g/cm³ (monoclinic, single crystal, calculated from X-ray cell).", "Measured: volume 22.53 Å³/atom (293 K, diffraction)."], "notes_on_the_results": {"notes": ["Through its 7 to 8 S, each Dy shares edges with 2 to 6 Dy and 3 to 4 Si, and corners with 3 to 7 Dy and 0 to 2 Si. Through its 4 S, Si1 shares edges with 4 Dy, and corners with 2 Dy. Through its 4 S, Si2 shares edges with 5 Dy. Through its 4 S, Si3 shares edges with 5 Dy, and a corner with 1 Dy.", "The formation energy is relative to hcp Dy (taken without spin, though weak 5d moments would lower that metal by about 20 meV per atom in r²SCAN with 4f frozen), diamond Si and orthorhombic S₈.", "The SiS₂ in the mixture lies 2 meV per atom below a measured form, which is in space group Ibam (COD 1010272).", "Learned potentials relaxed some other structures of this formula and put them higher, and DFT didn't calculate them, so one may still be lower. The nearest is in space group R3c, and is estimated to lie about 15 meV per atom higher.", "The relaxed crystal is itself among the listed phases, one from the Materials Project, and the Materials Project or the COD lists a sample in its space group.", "No moments survive from a start with parallel spins.", "The band gap is indirect, from the zone-boundary point k = (0, 0.5, 0) to Γ. At their nearest, the two edges' k-points lie 0.29 Å⁻¹ apart. The least direct gap lies at Γ. Here k is in the reciprocal axes of the conventional cell."]}, "run_times": {"relaxation_and_ground_state": ["The learned potential PET-OMat, first guess at the structure, which DFT may not use (76 atoms): 13 s on 4 vCPUs (Intel Xeon).", "Our DFT code, r²SCAN single point, 2 runs (76 atoms): 52 s (24 k-points) and 68 s (6 k-points, spin-polarised) on 16 vCPUs (Intel Xeon).", "Our DFT code, r²SCAN relaxation (76 atoms, 6 k-points, 7 steps): 49 s on 16 vCPUs (Intel Xeon).", "Our DFT code, r²SCAN single point with band energies, 2 runs (76 atoms, 6 k-points): 86 s (bands at 27 k-points) and 99 s (bands at 47 k-points) on 16 vCPUs (Intel Xeon).", "Together these used 95 vCPU-minutes."]}}